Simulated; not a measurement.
{"formula": "Mg3MoPt12", "space_group": "P4/mmm", "property": "Bader charges", "method": {"name": "r²SCAN, with Bader's analysis of the density", "program": "our DFT code", "known_error": "In our tests on over 100 crystals, our DFT code's and VASP's mean charges of an element differed by 0.01 e in the median, and by about 0.3 e at most, in perchlorates, where our DFT code's match a calculation with all the electrons."}, "notes": ["Sites are numbered by element in the order of the structure's list, and are given only where an element's atoms differ by 0.05 e or more.", "A Bader charge is not an oxidation state: in a salt it's usually smaller, and in an alloy it also counts how the atoms share the space.", "Our own script averages the atoms' charges, and gives any maximum of the density on a bond between two like atoms of a non-metal or metalloid to those atoms.", "Electrons between the atoms, as in an electride, count as an atom's unless the density has a maximum there.", "The values leave out spin–orbit coupling."], "caution": "The crystal's structure or ground state is in some doubt; see the notes after the results.", "structure": {"cell": {"a": 3.926, "c": 15.745}, "sites": [["Mg", "1a", 0, 0, 0], ["Mg", "2g", 0, 0, 0.2468], ["Mo", "1b", 0, 0, 0.5], ["Pt", "1c", 0.5, 0.5, 0], ["Pt", "1d", 0.5, 0.5, 0.5], ["Pt", "2h", 0.5, 0.5, 0.2508], ["Pt", "4i", 0, 0.5, 0.1246], ["Pt", "4i", 0, 0.5, 0.3779]], "relaxed_in": "r²SCAN", "starting_structure": "a calculated one from the Alexandria database"}, "values": {"mean_charges_e": {"Mg": 1.66, "Mo": 1.3, "Pt": -0.52}, "charges_of_unlike_sites_e": {"Pt1": -0.54, "Pt2": -0.38, "Pt3": -0.6, "Pt4": -0.56, "Pt5": -0.48}, "mean_basin_volumes_Å3": {"Mg": 4.9, "Mo": 12.0, "Pt": 18.0}}, "ground_state": {"method": "r²SCAN", "program": "our DFT code", "energy_above_hull_meV_per_atom": 2, "magnetic_order": "antiferromagnetic", "kind_of_order_is_decided_in_this_method": false}, "notes_on_the_results": {"notes": ["The remaining notes are on the crystal's structure and ground state.", "The magnetic order is undecided, since the lowest states are too close to rank with confidence. DFT often gives a metal weak moments that the real one lacks, so this one's may not be real."]}, "run_times": {"this_property": ["Our DFT code, r²SCAN single point with Bader charges (32 atoms, 576 k-points, spin-polarised): 5.5 min on 16 vCPUs (Intel Xeon)."]}}